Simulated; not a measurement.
{"formula": "EuPtGe3", "space_group": "I4mm", "property": "phonon spectrum", "method": {"name": "harmonic phonons by finite displacements in r²SCAN", "program": "The DFT code for the forces and phonopy 4.13 for the interpolation, with our own scripts for the force constants and sums", "known_error": "In our tests on crystals that r²SCAN makes magnetic metals, the highest optical frequency at Γ, without any longitudinal shift, was typically 4% from the measured one and at worst 19% (12 crystals), but it gave a stable ferromagnet (hcp Co) a large imaginary mode in two programs."}, "notes": ["The force constants are from frozen waves at 9 distinct wavevectors, on a superlattice that is at least 12 Å across.", "The electrons are smeared by 0.15 eV, which weakens any anomaly that comes from the Fermi surface.", "The sums over the modes are given whether or not the crystal survives to each temperature, and leave out anharmonicity, thermal expansion, the electrons' part and the spins' part.", "The k-points can move a metal's low modes far: in our tests a denser mesh raised one by half in one metal, and made a large imaginary one real in another.", "An instability that the Fermi surface causes between the calculated wavevectors could be missed, as could a weak one to a uniform strain.", "The Debye temperature is that of a Debye spectrum with the same mean frequency, and can lie far from the usual one, which rests on the sound waves.", "The dispersion's lines are in the reciprocal axes of the conventional cell, and run from Γ up to the wave that doubles the primitive cell. A point with * is interpolated, which is least sure for the lowest branches, and can make a real mode imaginary.", "Wavevectors q are in the reciprocal axes of the conventional cell.", "The values leave out spin–orbit coupling.", "The remaining notes are on the crystal's structure and ground state.", "r²SCAN puts Eu's filled 4f levels too high, which narrows the gap of a compound of divalent Eu or closes it, and its volume can be 5% too small.", "r²SCAN can choose the wrong magnetic order in a metal."], "values": {"has_imaginary_modes": false, "highest_frequency_cm-1": 252, "optical_frequencies_at_gamma_cm-1": [77, 77, 93, 98, 98, 149, 159, 159, 186, 224, 224, 232], "frequencies_at_zone_boundary_cm-1": {"q = (0, 0, 1)": [52, 52, 64, 64, 86, 94, 94, 109, 148, 157, 157, 164, 222, 223, 223], "q = (1/2, 0, 1/2)": [60, 61, 71, 74, 82, 84, 104, 126, 136, 155, 174, 178, 220, 223, 226], "q = (1/2, 1/2, 0)": [68, 70, 78, 78, 86, 92, 95, 138, 141, 152, 180, 182, 189, 220, 252]}, "dispersion_cm-1": {"(ζ, 0, 0)": {"ζ = 0": [0, 0, 0, 77, 77, 93, 98, 98, 149, 159, 159, 186, 224, 224, 232], "ζ = 1/4*": [37, 38, 66, 76, 78, 85, 93, 112, 143, 156, 169, 183, 223, 224, 229], "ζ = 1/2": [62, 68, 71, 76, 77, 84, 99, 131, 134, 155, 174, 178, 221, 223, 226], "ζ = 3/4*": [59, 63, 67, 70, 87, 88, 98, 116, 143, 157, 165, 172, 219, 223, 225], "ζ = 1": [52, 52, 64, 64, 86, 94, 94, 109, 148, 157, 157, 164, 222, 223, 223]}, "(ζ, ζ, 0)": {"ζ = 0": [0, 0, 0, 77, 77, 93, 98, 98, 149, 159, 159, 186, 224, 224, 232], "ζ = 1/8*": [25, 27, 50, 76, 80, 88, 96, 106, 145, 157, 166, 184, 220, 226, 231], "ζ = 1/4*": [45, 53, 74, 77, 82, 89, 95, 119, 141, 154, 175, 181, 211, 225, 237], "ζ = 3/8*": [61, 72, 75, 76, 80, 95, 98, 134, 139, 153, 180, 180, 197, 222, 247], "ζ = 1/2": [68, 70, 78, 78, 86, 92, 95, 138, 141, 152, 180, 182, 189, 220, 252]}, "(0, 0, ζ)": {"ζ = 0": [0, 0, 0, 77, 77, 93, 98, 98, 149, 159, 159, 186, 224, 224, 232], "ζ = 1/4*": [17, 17, 33, 76, 76, 94, 97, 97, 150, 159, 159, 184, 224, 224, 231], "ζ = 1/2": [33, 33, 63, 73, 73, 95, 95, 97, 150, 158, 158, 178, 223, 223, 228], "ζ = 3/4*": [45, 45, 68, 68, 81, 94, 94, 104, 149, 157, 157, 169, 223, 223, 224], "ζ = 1": [52, 52, 64, 64, 86, 94, 94, 109, 148, 157, 157, 164, 222, 223, 223]}}, "density_of_states": {"bin_width_cm-1": 20, "percent_of_modes": [0, 1, 6, 21, 18, 4, 7, 11, 11, 3, 5, 12, 2]}, "mean_frequency_cm-1": 131, "mean_frequency_by_element_cm-1": {"Eu": 78, "Pt": 110, "Ge": 156}, "debye_temperature_of_the_mean_frequency_K": 251, "widest_gap_cm-1": 0, "zero_point_energy_meV_per_atom": 24.4, "vibrational_free_energy_meV_per_atom": {"50 K": 23, "100 K": 18, "200 K": -7, "298 K": -43, "600 K": -197, "1000 K": -460}, "vibrational_entropy_J_per_K_mol_atoms": {"50 K": 5.7, "100 K": 15.8, "200 K": 30.3, "298 K": 39.7, "600 K": 56.8, "1000 K": 69.5}, "isochoric_heat_capacity_J_per_K_mol_atoms": {"50 K": 10.4, "100 K": 18.4, "200 K": 22.9, "298 K": 24.0, "600 K": 24.7, "1000 K": 24.9}, "isochoric_specific_heat_at_298_K_J_per_g_K": 0.212, "mean_on_site_force_constant_N_per_m": {"Eu": 59, "Pt": 173, "Ge": 117}, "rms_displacement_along_one_axis_at_298_K_Å": {"Eu": 0.1, "Pt": 0.08, "Ge": 0.092}, "rms_displacement_along_one_axis_at_0_K_Å": {"Eu": 0.039, "Pt": 0.032, "Ge": 0.043}, "rms_displacement_by_axis_at_298_K_Å": {"Eu": {"c": 0.096, "perpendicular to c": 0.102}, "Pt": {"c": 0.078, "perpendicular to c": 0.081}, "Ge": {"c": 0.087, "perpendicular to c": 0.094}}}, "structure": {"cell": {"a": 4.479, "c": 10.023}, "sites": [["Eu", "2a", 0, 0, 0], ["Pt", "2a", 0, 0, 0.3499], ["Ge", "2a", 0, 0, 0.594], ["Ge", "4b", 0, 0.5, 0.2408]], "relaxed_in": "r²SCAN", "starting_structure": "a measured one from the Crystallography Open Database"}, "ground_state": {"method": "r²SCAN", "program": "dft", "energy_above_hull_meV_per_atom": 0, "magnetic_order": "antiferromagnetic"}, "notes_on_the_results": {"notes": ["The zone's boundary is listed only where a wave doubles the cell. The softest mode there has 53% of its kinetic energy on Pt and 46% on Ge, and moves the atoms mostly perpendicular to c.", "The spectrum has no gap wider than 6 cm⁻¹.", "The forces are those of its calculated antiferromagnetic order at 0 K."]}, "run_times": {"this_property": ["r²SCAN single point, 58 runs (spin-polarised): from 27 s (10 atoms, 512 k-points) to 17 min (40 atoms, 128 k-points) on 16 vCPUs, summing to 5.3 h.", "phonopy, phonon spectrum and thermal properties from given force constants (5 atoms): 1 s on 4 vCPUs (AMD EPYC).", "phonopy, phonon density of states from given force constants (5 atoms): 1 s on 4 vCPUs (AMD EPYC).", "phonopy, phonon dispersion from given force constants (5 atoms): 1 s on 4 vCPUs (AMD EPYC).", "Together these used 84 vCPU-hours."]}}